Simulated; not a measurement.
{"formula": "CdSnSbP", "space_group": "Cc", "property": "effective masses", "method": {"name": "r²SCAN+rVV10 without spin–orbit coupling or phonons, as the bare bands' conductivity masses, averaged over each edge's carriers at 300 K", "program": "The DFT code and BoltzTraP2 26.3.1"}, "notes": ["A carrier's mass is the harmonic mean over directions.", "The distance to the next band is the least at one k-point, among the states within 0.1 eV of the edge.", "A density-of-states mass gives the effective density of states at 300 K, and can lie under the conductivity mass where a band isn't parabolic.", "Spin–orbit coupling on its heavy atoms can change the masses markedly.", "The remaining notes are on the crystal's structure and ground state.", "The ground state's two gaps alone don't show whether spin–orbit coupling has inverted the bands."], "caution": "Some of these results are doubtful; see the notes after them.", "structure": {"cell": {"a": 8.802, "b": 8.812, "c": 7.43, "beta": 125.24}, "sites": [["Cd", "4a", 0, 0.1485, 0], ["Sn", "4a", 0.0354, 0.3878, 0.5012], ["Sb", "4a", 0.1457, 0.121, 0.7503], ["P", "4a", 0.1446, 0.3805, 0.251]], "relaxed_in": "r²SCAN+rVV10", "starting_structure": "a calculated one from the Open Quantum Materials Database"}, "values": {"electron_mass_mₑ": 0.043, "electron_masses_by_direction_mₑ": {"at 13° from c": 0.033, "along b": 0.05, "at 13° from the normal to the bc plane": 0.052}, "electron_density_of_states_mass_mₑ": 0.038, "effective_density_of_conduction_states_at_300_K_per_cm3": 1.9e+17, "conduction_bottom_at": "Γ", "distance_to_the_next_conduction_band_eV": 0.94, "hole_mass_mₑ": 0.25, "hole_masses_by_direction_mₑ": {"at 9° from c": 0.13, "along b": 0.42, "at 9° from the normal to the bc plane": 0.54}, "hole_density_of_states_mass_mₑ": 0.32, "effective_density_of_valence_states_at_300_K_per_cm3": 4.6e+18, "valence_top_at": "Γ", "distance_to_the_next_valence_band_eV": 0.11}, "ground_state": {"method": "r²SCAN+rVV10", "program": "dft", "energy_above_hull_meV_per_atom": 20, "magnetic_order": "none"}, "notes_on_the_results": {"notes": ["The gap of these bands, 0.29 eV, is well under HSE06's with spin–orbit coupling, 0.51, so a light band's mass is probably too light.", "The remaining notes are on the crystal's structure and ground state.", "In r²SCAN+rVV10, a gap as narrow as this crystal's is often half the real one, or less."], "on_the_method": {"known_error": "These bands' gap is far from HSE06's, which our tests don't cover, and a light band's mass can then be off by a factor of two or more."}}, "run_times": {"this_property": ["r²SCAN+rVV10 single point with band energies, 5 runs (8 atoms, 100 k-points): from 10 s (bands at 72 k-points) to 32 s (bands at 261 k-points) on 16 vCPUs (AMD EPYC), summing to 2.1 min.", "r²SCAN+rVV10 single point with band energies (8 atoms, 100 k-points, bands at 18 k-points): 19 s on 4 vCPUs (AMD EPYC).", "BoltzTraP2, band interpolation and Boltzmann transport (8 atoms, 4 bands, 609 irreducible k-points): 28 s on 4 vCPUs (AMD EPYC).", "Together these used 37 vCPU-minutes."]}}